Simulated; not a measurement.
{"formula": "SrLaCuOsO6", "space_group": "P1", "property": "effective masses", "method": {"name": "r²SCAN without spin–orbit coupling or phonons, as the bare bands' conductivity masses, averaged over each edge's carriers at 300 K", "program": "The DFT code and BoltzTraP2 26.3.1"}, "notes": ["A carrier's mass is the harmonic mean over directions.", "The distance to the next band is the least at one k-point, among the states within 0.1 eV of the edge.", "Spin–orbit coupling on its heavy atoms can change the masses markedly.", "The moments are held in their order, which a real crystal may have lost at 300 K. Another order, even of nearly the same energy, can halve or double a heavy mass.", "The remaining notes are on the crystal's structure and ground state.", "r²SCAN binds monovalent Cu in oxides too weakly against divalent Cu and the metal, by about 0.1 eV for each Cu atom in our test against measurement. So it makes Cu₂O unstable against CuO and Cu, though the real one is stable.", "The magnetic orders were compared without spin–orbit coupling, which is strong on Os, and can change which is lowest.", "r²SCAN can choose the wrong magnetic order, or give one to a crystal that really has none."], "caution": "Some of these results are doubtful; see the notes after them.", "values": {"electron_mass_mₑ": 5.6, "electron_masses_by_direction_mₑ": {"at 6° from a": 2.6, "at 7° from b": 8.2, "at 4° from the normal to the ab plane": 41}, "electron_density_of_states_mass_mₑ": 7.4, "effective_density_of_conduction_states_at_300_K_per_cm3": 5e+20, "distance_to_the_next_conduction_band_of_its_spin_eV": 0.54, "hole_mass_mₑ": 3.1, "hole_masses_by_direction_mₑ": {"at 12° from b": 1.8, "at 15° from a": 3.3, "at 10° from the normal to the ab plane": 9.5}, "hole_density_of_states_mass_mₑ": 4.7, "effective_density_of_valence_states_at_300_K_per_cm3": 2.5e+20, "distance_to_the_next_valence_band_of_its_spin_eV": 0.08}, "structure": {"cell": {"a": 5.41, "b": 5.438, "c": 5.641, "alpha": 118.08, "beta": 117.85, "gamma": 90.01}, "sites": [["Sr", "1a", 0, 0, 0], ["La", "1a", 0.5119, 0.5096, 0.0255], ["Cu", "1a", 0.7586, 0.2492, 0.5117], ["Os", "1a", 0.2518, 0.7484, 0.5107], ["O", "1a", 0.0989, 0.0922, 0.6031], ["O", "1a", 0.4286, 0.4313, 0.4505], ["O", "1a", 0.5046, 0.9285, 0.9716], ["O", "1a", 0.5482, 0.9507, 0.5069], ["O", "1a", 0.9375, 0.5459, 0.4904], ["O", "1a", 0.9899, 0.5619, 0.0523]], "relaxed_in": "r²SCAN", "starting_structure": "a calculated one from the Open Quantum Materials Database"}, "ground_state": {"method": "r²SCAN", "program": "dft", "energy_above_hull_meV_per_atom": 16, "magnetic_order": "antiferromagnetic"}, "notes_on_the_results": {"notes": ["The gap of these bands, 0.62 eV, is well under HSE06's, 2.33, but HSE06 can overstate the gaps of such compounds, so either may be the nearer.", "The magnetic cell is twice as large as the crystal's primitive cell. That folds the bands, so the next band can be the same one, brought from another wavevector.", "The remaining notes are on the crystal's structure and ground state.", "The crystal's relaxation began in space group I-4 with 10 atoms in the primitive cell, and didn't keep that symmetry.", "The pattern of the opposed spins is in doubt, since the order that was lowest in rougher runs seems to lack a change of structure by which the ground state gained.", "Against the structure on which the magnetic orders were first compared, the lowest one's relaxation strains the crystal by up to 1.3% and shifts atoms by up to 0.38 Å.", "Without a U, the gap in r²SCAN of a compound with moments on an open d shell can be several times too narrow."], "on_the_method": {"known_error": "We have no test on magnets or on bands as narrow as its electrons' and holes', whose masses depend strongly on the functional, and whose real carriers often hop as small polarons."}}, "run_times": {"this_property": ["r²SCAN single point with band energies, 5 runs (20 atoms, 256 k-points, spin-polarised): from 2.5 min (bands at 20 k-points) to 5.0 min (bands at 320 k-points) on 16 vCPUs (Intel Xeon), summing to 17 min.", "BoltzTraP2, band interpolation and Boltzmann transport (20 atoms, 8 bands, 396 irreducible k-points): 9 s on 4 vCPUs (AMD EPYC).", "Together these used 4.6 vCPU-hours."]}}